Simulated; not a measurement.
{"formula": "Zn2TeSe", "space_group": "Cm", "property": "second-order optical susceptibility", "method": {"name": "r²SCAN perturbation theory to third order, for the electrons at low frequency with the ions held, on the structure from r²SCAN+rVV10", "program": "The DFT code, with our own scripts for the figures over directions", "known_error": "In our tests on 17 crystals with gaps over 1.5 eV in r²SCAN, a main entry was typically 15% from the one measured with infrared light and at worst 3 times it, in NaNO₂, and small entries were far rougher."}, "notes": ["The response has local fields but no excitons, and keeps r²SCAN's own gap, which is about 1.6 eV on its k-mesh, though a mesh can miss the band edges.", "d is half of χ⁽²⁾, in Voigt's notation with x along a, y along b and z normal to both. Symmetry, and Kleinman's at low frequency, gives the entries that aren't listed, and all change sign in the inverted crystal.", "A powder's d is Kurtz and Perry's root mean square over orientations, which ignores phase matching. The largest d is a size, without its sign.", "The values leave out spin–orbit coupling.", "The remaining notes are on the crystal's structure and ground state.", "The gap in r²SCAN+rVV10 is typically 20 to 30% too narrow, by our tests.", "With spin–orbit coupling a gap in r²SCAN+rVV10 is usually too narrow, so it needn't be nearer the real one than the gap without."], "values": {"powder_d_pm_per_V": 29.8, "largest_d_with_pump_and_harmonic_polarised_alike_pm_per_V": 43.0, "light_polarised_for_that_d": "at θ = 80° from z and φ = 0° from x", "d_pm_per_V": {"d11": 38.9, "d32": -30.9, "d13": -21.9, "d33": 17.6, "d31": 15.3, "d12": -14.3}, "refractive_indices_for_light_polarised": {"at θ = 4° from z and φ = 0° from x": 2.678, "along b": 2.684, "at θ = 86° from z and φ = 180° from x": 2.685}, "miller_ratio_pm_per_V": 0.125}, "structure": {"cell": {"a": 13.736, "b": 4.154, "c": 7.17, "beta": 100.22}, "sites": [["Zn", "2a", 0, 0, 0], ["Zn", "2a", 0.2363, 0, 0.7482], ["Zn", "2a", 0.4827, 0, 0.4668], ["Zn", "2a", 0.7463, 0, 0.2215], ["Te", "2a", 0.4301, 0, 0.8009], ["Te", "2a", 0.6761, 0, 0.54], ["Se", "2a", 0.1819, 0, 0.0543], ["Se", "2a", 0.9276, 0, 0.2906]], "relaxed_in": "r²SCAN+rVV10", "starting_structure": "a calculated one from the Alexandria database"}, "ground_state": {"method": "r²SCAN+rVV10", "program": "dft", "energy_above_hull_meV_per_atom": 18, "magnetic_order": "none"}, "notes_on_the_results": {"notes": ["Miller's ratio is the powder's d over the cube of the mean linear susceptibility. The run bounds its own numerical error at 0.04 pm/V in an entry of d."]}, "run_times": {"this_property": ["r²SCAN DFPT Raman tensors and χ⁽²⁾ with their ground state (8 atoms, 144 k-points, 1,352-point k-mesh for the density and further k-points of its own for the field's response): 10 min on 16 vCPUs (AMD EPYC)."]}}